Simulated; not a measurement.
{"film": "TiSi2", "face": "C49-TiSi₂(021)", "precursor": "TiCpCl3", "co_reactants": ["SiCl4", "H2"], "abbreviations": {"CpH": "cyclopentadiene, C5H6", "Cp": "cyclopentadienyl, C5H5"}, "about": "A calculated cycle of thermal atomic layer deposition (ALD), in growth on one face of the film itself, so it says nothing of nucleation on another material. Its values are calculated, and use a measurement only where they say so. The precursor and the process may never have been tried, and volatility wasn't calculated. * marks an adsorbed species, (g) a gas and (s) a solid. Formulas show which atoms are joined, and no multiple bonds.", "caveat": "In rev-vdW-DF2's tests of this slab with Cl, CO and an adatom, a finer k-mesh than the energies' moved an energy of adsorption by up to 0.010 eV (0.7%), a wider cell (where the site was the same) by 0.01 eV (0.8%), and more held layers by 0.04 eV (3.3%), where the percentages are of those energies' mean size. By rev-vdW-DF2's static energies this ending would take up more Si even at the film's Si-poor limit, so a lone fragment here binds to a face that would probably be partly covered. The solid TiSi2 of a cycle's reactions is the usual form, against which this one's static energy is -0.015 eV an atom in rev-vdW-DF2. The film is taken to be this form of the crystal, though it may grow in another, or be amorphous.", "series": ["Thermal ALD on C49-TiSi₂(021) with SiCl4 and then H2, in which the metal's precursor changes", "Thermal ALD on C49-TiSi₂(021) from TiCpCl3, in which the co-reactant changes", "Thermal ALD from TiCpCl3 and SiCl4 and then H2, in which the film or its face changes"], "conditions": "TiCpCl3 at 10 Pa for 2 s, then SiCl4 at 100 Pa for 10 s, then H2 at 100 Pa for 10 s, each followed by 5 s in vacuum.", "method": {"slab": "The slab was cut from the crystal at rev-vdW-DF2's lattice (a = 3.537, b = 13.585, c = 3.572 Å), and is 8.6 Å thick, with its lowest 56% of atoms held and Si outermost. In rev-vdW-DF2 it had the lowest surface energy, by only 0.1%, of 34 endings of 9 low-index faces that aren't polar, each in its smallest cell, at chemical potentials midway between those of the film's equilibria with its two neighbouring solids.", "dft": "Plane-wave PAW DFT in our DFT code. Each adsorbed fragment and each step was calculated alone on a slab about 11 to 14 Å wide. Learned potentials proposed poses and paths, and rev-vdW-DF2 gave the structures and the adsorbates' harmonic vibrations. r²SCAN+rVV10, optB88-vdW and RPBE are single points on those. optB88-vdW is close kin to rev-vdW-DF2, so their agreement shows little. RPBE has no dispersion, and can leave a molecule unbound on those structures, which acts as a false barrier to its landing, so its kinetics means little for bulky precursors.", "network": "The steps were listed by rule: the loss of each ligand, the scissions of small fragments, chosen transfers of H and of ligands, and the ways to volatile products. A step outside that list may be faster. A metal complex or silane that any of our cycles doses is taken only in the pose in which it lands, even where a step makes it on the face. Some have a form that is lower by 0.2 to about 2 eV, so such a step can be far too slow. A larger ligand breaks down only by the one or two routes that a rough search with the learned potential PET-MAD found easiest, and takes H in one order. That choice matters: for one Ru precursor, adding other cycles' carbon fragments cut the growth 7 to 600 times, and the precursor's own deposition thousands of times.", "rates": "Harmonic transition-state theory, on the adsorbates' own modes less a saddle's lowest, with those under 50 cm⁻¹ raised to that, and ideal gases with their full entropy. There's no tunnelling, and equivalent paths count once. Diffusion and a molecule's landing in its adsorbed state are assumed to have no barrier. An atom joins or leaves a solid, with no barrier, as a bare adatom. On a flat face a lone one usually lies well above the solid, so the last ligand may leave more easily at a real step or island. A metal atom can also do so with one of the face's O, as at a kink, and in a further run with one halogen. Either can give etching, which may or may not be real. Where DFT's layers of a compound film's own elements, or of Al or Zn, gather into islands, atoms also pass straight between those and the solids, which can speed etching as well as growth, though a step's values are a lone adatom's. Other atoms first have to leave theirs.", "simulation": "Our own mean-field rate equations, with 15 sites a nm² and nothing fitted to measurements, ran from the clean face for up to 100 cycles. Residues can go on building up for thousands, so even a growth that isn't marked as still changing may later fall, or stop. By-products never return, one with a metal, Si or B but no C or H leaves no faster than its vapour pressure in that functional allows (where it isn't also a reactant, and the calculated solids and 100 Pa of O2 can make it up; RPBE's is often many powers of ten above the others', and can give false etching), and the face keeps its structure. In a cycle, residues stay on top and block the face, and a solid that their chemical potentials favour is only noted. The precursor was also run by itself, on the steps that all its cycles on this face share, and once more with its metal's carbides, nitrides, oxides and phosphides free to grow and one atomic layer of the film within reach. Any carbon of its own can also become graphite, with no barrier, in a third such run, and in no other. In those three its own O, and its N except on a nitride, are crowded as its other fragments are. No other solid has a surface of its own, so the model can miss the growth of an oxide that ends a real window. The cycles ended sooner only where they repeated exactly, or were very slow to integrate. Any others are marked as still changing if their deposit varied by over 5% plus 0.005 atoms a nm² in the last 30, unless they swing. A swing's mean can depend on the time steps. The metal and each calculated compound of the film's two elements can grow, with no barrier to nucleation or to mixing, though a bare metal atom reaches a compound only through its pure solid, and one atomic layer of the earlier film can react in each cycle, or in the whole of a reactant's run by itself. Many windows rest on that depth. Si or B that nothing takes up stays adsorbed, so its dose limits itself by assumption. Bare foreign adatoms that are under 1e-20 a site name no solid, unless the face also holds islands of them, or bare carbon chains.", "crowding": "A fragment's binding weakens as in DFT's layers of it, or of one with the same two or more atoms other than H, and steeply beyond the densest, which a small cell can make too sharp for a large ligand. Any other, and NH3, is raised by the layer's spreading pressure times its van der Waals footprint, and if it's volatile by at most its binding. Any attraction in DFT's layers is left out, unless single atoms gather into islands. A gas with a calculated vapour pressure counts as volatile above 1e-4 Pa, a sharp switch that can itself start or stop the growth. Only this cycle's own layers lend their curves, so another cycle on this face may crowd the same fragment differently. A molecule that may lie on top of the layer takes almost no room, so one that evaporates slowly can pile up past a layer. A metal complex's saddle is raised as its reactants are, and any other by the mean of its two sides. There are no hydrogen bonds between unlike species, so NH3 and H2O are hindered too much. In 5678 of our rev-vdW-DF2 calculations of a fragment or a saddle in a layer of another, made after this rule was chosen, the mean rise was 0.52 eV, and 0.80 eV by this rule, whose mean error was 0.50 eV (77% of the rises' mean size). 40% of those layers were of O, CO, Cl or F, and 75% on pure metals. A full layer can jam, since a step's products need their whole size in it, which can give a false lack of growth. Growth can be very sensitive to those sizes: making one residue 7% smaller cut one cycle's a hundredfold, and giving fragments that differ only in H their own sizes, in place of one, moved some onsets by over 200 K, in several functionals alike. The model also assumes that H crowds only H, that bare metal atoms crowd only each other, that a co-reactant's own O, N, halogen, Si, B, Al or Zn species crowd only each other (but for O beside a halide or oxide precursor), and that all the rest crowd each other. In DFT's layers those groups do crowd each other. The assumption stands in for a real layer's defects and for reactions on top of it, so the groups' amounts can add up to more than a real face holds. One further run has a single group. Where a layer was calculated in two cells, and its lone fragment binds more strongly in the wider one than in the narrower, that gain is left out, as is any smaller repulsion."}, "checks_against_measurements": ["This model missed our pass mark against published processes (70% of each outcome right, and temperatures within 50 K, better than guessing their median and 75% in order). So did an earlier version, whose cases guided its changes. It ran at its own doses, on flat faces, and is fitted to no case, but wasn't built blind to any. Growth counted, self-limited or not, at any temperature that the paper tried, unless one foreign solid stayed favoured. The figures are rev-vdW-DF2's. Its new cases are too few for a pass. Of 6 processes that grew the metal, it grew it in 3, but all of those are just old cases with one more dose. In 6 that grew an oxide or a nitride, it grew no metal, but nothing else either. For 7 precursors, its temperatures of decomposition were a mean 219 K from the published ones (42% of the absolute temperature; +162 K with its sign), or 120 K (23%; +40 K) if their carbon can become graphite, against 85 K for guessing their median. Many of the published ones are only upper bounds, and one is disputed. On the old cases, which are no test of the changes, it grew the metal in 19 of the 24 that did (RPBE in 4, and rev-vdW-DF2 in 2 if every adsorbate crowds every other), and wrongly in 3 of the 11 that didn't. It was off by 78 K (16%; +58 K) in 18 lowest reported temperatures of growth, against 47 K for guessing, and by 267 K (50%; +255 K) in 8 of decomposition, or 126 K (24%; +37 K) with graphite, against 86 K. Temperatures outside 50 to 650 °C count as those ends, and without graphite 9 of the 15 precursors didn't decompose below 650 °C. Most of the processes that grew the metal burn the ligands of Ru, Rh or Ir, and none confirms the model's growth from a chloride, or of a silicide or an aluminide.", "The model also missed our pass mark on published processes for Co, Cu, Ni, Pt, W and four nitrides, with no silicide or aluminide among them. They were listed beforehand, but the model was then changed after runs on closely related cycles, and a few weren't calculated. In rev-vdW-DF2 it grew the metal in 13 of 15 that did (7 if every adsorbate crowds every other, and 4 in RPBE), though two of those were only a Cu precursor's own decomposition. The count stayed at 13 until more of nitrogen's steps were added, which made it 14, but that came after these results had been seen, so the gain is no test. It grew the metal in just 2 of 12 more that had been set aside as poorer tests. It grew a conducting nitride in 2 of 10 that did, and only from 450 °C. Of 28 that gave an oxide, another nitride or nothing, it wrongly grew the conductor in 11 (4 with that crowding), and nothing in 14. With O₂ or O₃ as the only co-reactant, all 12 processes of Co, Cu, Ni and W really gave oxides, but it gave the metal in 7. It was off by a mean 122 K (23% of the absolute temperature; +89 K with its sign) in 11 lowest reported temperatures of growth, most of all on the nitrides, against 79 K for guessing their median. In 11 temperatures of decomposition, many only bounds and none on Cu or Ni, it was off by 264 K (51%; +264 K), or 135 K (26%; +84 K) with graphite, against 66 K. Those figures count as 650 °C the 2 that didn't grow below that, and the 7 that didn't decompose (1 with graphite).", "Against the tabulated enthalpies of 26 whole reactions of 12 precursors (halides, carbonyls and RuO₄), for each molecule of precursor, the mean absolute error was 1.57 eV (47% of the mean size) in rev-vdW-DF2, 1.59 (47%) in r²SCAN+rVV10, 1.94 (57%) in optB88-vdW and 1.76 (52%) in RPBE. Every one was too far uphill in every method, so the methods' spread doesn't show this error. VASP repeated three of them in all but RPBE, and was a further 0.05 to 0.36 eV uphill (2% to 13% of the error). In rev-vdW-DF2, 93 differences between them of over 0.3 eV (5.1 on average) were 15% off, and 95% had the right sign. So rev-vdW-DF2 missed our pass mark (0.5 eV and 15%). For 3 that burn two precursors' ligands, the mean absolute error was 5.53 eV (8.9% of the mean size) in rev-vdW-DF2, 4.46 (7.1%) in r²SCAN+rVV10, 5.67 (9.1%) in optB88-vdW and 4.88 (7.8%) in RPBE. So rev-vdW-DF2 missed our pass mark (the same).", "Against 15 barriers of small molecules on Ru, Rh, Ir and NiAl, derived from measurements (three are those of functionals that match molecular beams, one of them RPBE), the mean absolute error was 0.41 eV (46% of the mean size) in rev-vdW-DF2, 0.50 (55%) in r²SCAN+rVV10, 0.35 (39%) in optB88-vdW and 0.16 (18%) in RPBE. On average rev-vdW-DF2 put the 7 from the gas 0.56 eV (77%) too low, the 5 splittings on the surface 0.29 eV (31%) too low and the 3 recombinations 0.28 eV (22%) too high. In rev-vdW-DF2, 29 differences between them of over 0.2 eV (0.87 on average) were 58% off, and 86% had the right sign. So rev-vdW-DF2 missed our pass mark (0.2 eV and 25%, with differences under 50% off and 85% right in sign). RPBE met it. Trends between faces are barely tested. No measured case had a halogen, a precursor or a large ligand, or was on Mo or a silicide.", "Against 9 binding energies of H, O and small molecules on Ru, Rh and Ir, derived from measurements, the mean absolute error was 0.33 eV (29% of the mean size) in rev-vdW-DF2, 0.49 (43%) in r²SCAN+rVV10, 0.33 (29%) in optB88-vdW and 0.29 (25%) in RPBE. In rev-vdW-DF2, all of them were too strong. RPBE's error is mostly that of NH₃ and two alkanes, which it binds too weakly or not at all. In rev-vdW-DF2, 7 differences between them of over 0.2 eV (0.61 on average) were 25% off, and 100% had the right sign. So rev-vdW-DF2 missed our pass mark (0.2 eV and 25%, with differences under 50% off and 85% right in sign). Trends between faces are barely tested. No measured case had a halogen, a precursor or a large ligand, or was on Mo or a compound."], "this_network": {"fragments": 89, "steps": {"with a saddle": 117, "with no saddle on their lowest proposed path": 2, "with an estimated top": 4, "dropped, since a fragment of theirs falls apart by itself": 1}, "layers": 14}, "how_steps_are_given": "Each functional's list is the reaction energy and the barrier (electronic, in eV), and log10 of the rate constant per second at 200, 300 and 400 °C. All are for the bare face, and count from reactants that lie apart, so crowding changes them. A rate is the constant times each reactant's coverage, and a landing's is for one site at its dose's pressure. The bonds and the prefactor are rev-vdW-DF2's, and the prefactor goes with the electronic barrier at 300 °C. The lists of fastest steps rank only scissions, chosen transfers and desorption, and not additions or most other reverse steps, which may be faster.", "cycle": {"simulation": "rev-vdW-DF2's at 400 °C", "outcome": "no growth of TiSi2, with solid TiC favoured", "route": "A closed route for one unit of film, which doesn't run at any useful rate. It's pieced together from the commonest steps in any of that simulation's cycles, with a preference for taking up a co-reactant and for ordinary by-products.", "net": {"reaction": "TiCpCl3(g) + 2 SiCl4(g) + 8 H2(g) → TiSi2(s) + 5/2 C2H4(g) + 11 HCl(g)", "electronic energy, and free energy at 200, 300 and 400 °C with each gas at 1 bar, in eV": {"rev-vdW-DF2": [8.98, 6.95, 6.45, 5.98], "r²SCAN+rVV10": [9.58, 7.55, 7.06, 6.59], "optB88-vdW": [9.71, 7.68, 7.19, 6.72], "RPBE": [7.9, 5.87, 5.38, 4.91]}, "agreement": "The functionals agree on the sign at 300 °C, where they differ by up to 1.81 eV, or 28% of its mean size.", "by_other_methods": {"about": "Enthalpy at 298 K, partly from measurement. The gases and the solid's free atoms are in each method, in Gaussians, with rev-vdW-DF2's vibrations. The atoms condense by their elements' measured enthalpies of sublimation (CRC Handbook, 2000), and a compound forms from its elements in rev-vdW-DF2. It has no spin–orbit coupling, whose lowering of a heavy atom would put deposition further downhill. No rate or simulation uses it. Against the tabulated enthalpies of 12 reductions of gaseous halides and oxides by H₂, the mean absolute error was 0.46 eV (20% of the mean size) in ωB97M-V, 0.55 (23%) in ωB97M(2) and 0.35 (15%) in CCSD(T). So ωB97M-V missed our pass mark (0.5 eV and 15%). On the 26 reactions by which the slabs' methods were checked, the mean absolute error was 0.72 eV (21% of the mean size) in ωB97M-V, 0.85 (25%) in ωB97M(2) and 0.32 (9.4%) in CCSD(T). On the 3 that burn ligands, the mean absolute error was 1.68 eV (2.7% of the mean size) in ωB97M-V, 1.68 (2.7%) in ωB97M(2) and 0.32 (2.1%) in CCSD(T) (on the 1 that gave a value). No scored case had Rh or Ir.", "enthalpy_at_25_°C_eV": {"CCSD(T)": 8.53, "ωB97M-V": 8.3, "ωB97M(2)": 8.66}}}, "doses": [{"dose": "TiCpCl3", "sum": "TiSi2(s) + TiCpCl3(g) → 2 TiSi(s) + CHCC* + 2 H2(g) + 3 Cl* + 2 C*", "steps": [{"step": "TiCpCl3(g) → TiCpCl3*", "rev-vdW-DF2": [-0.49, 0.0, 3.7, 3.5, 3.0], "r²SCAN+rVV10": [-0.74, 0.0, 3.7, 3.7, 3.7], "optB88-vdW": [-0.54, 0.0, 3.7, 3.7, 3.4], "RPBE": [0.87, 0.87, -10.3, -8.5, -7.2]}, {"step": "TiCpCl3* → TiCpCl2* + Cl*", "note": "Its top is the highest of several saddles.", "rev-vdW-DF2": [-1.94, 0.15, 10.8, 11.1, 11.2], "r²SCAN+rVV10": [-1.85, 0.2, 10.2, 10.6, 10.8], "optB88-vdW": [-1.88, 0.16, 10.6, 10.9, 11.1], "RPBE": [-1.34, 0.19, 10.3, 10.7, 10.9], "bonds_at_the_saddle": "Ti–Cl 2.43 Å", "log10_prefactor": 12.3}, {"step": "TiCpCl2* → TiCpCl* + Cl*", "rev-vdW-DF2": [-0.1, 1.06, 2.2, 4.1, 5.5], "r²SCAN+rVV10": [-0.15, 1.01, 2.7, 4.6, 5.9], "optB88-vdW": [-0.02, 1.13, 1.4, 3.5, 4.9], "RPBE": [-0.1, 0.61, 7.0, 8.1, 8.9], "bonds_at_the_saddle": "Ti–Cl 3.03 Å", "log10_prefactor": 13.5}, {"step": "TiCpCl* → TiCl* + (Cp)*", "note": "Its top is the highest of several saddles.", "rev-vdW-DF2": [1.04, 1.42, -1.0, 1.6, 3.4], "r²SCAN+rVV10": [1.1, 1.43, -1.1, 1.6, 3.4], "optB88-vdW": [1.06, 1.45, -1.3, 1.4, 3.2], "RPBE": [0.79, 1.04, 3.2, 5.0, 6.3], "bonds_at_the_saddle": "Ti–C 3.35 Å", "log10_prefactor": 14.1}, {"step": "(Cp)* → cyclo[CCHCHCHCH]* + H*", "rev-vdW-DF2": [-0.24, 0.86, 5.6, 7.0, 7.9], "r²SCAN+rVV10": [0.94, 4.7, 6.2, 7.3], "optB88-vdW": [-0.09, 0.89, 5.3, 6.7, 7.7], "RPBE": [0.19, 0.8, 6.3, 7.5, 8.4], "bonds_at_the_saddle": "C–H 1.65 Å", "log10_prefactor": 14.5}, {"step": "cyclo[CCHCHCHCH]* → cyclo[CCCHCHCH]* + H*", "rev-vdW-DF2": [-0.4, 0.26, 11.3, 11.6, 11.8], "r²SCAN+rVV10": [-0.45, 0.28, 11.0, 11.4, 11.7], "optB88-vdW": [-0.4, 0.26, 11.3, 11.6, 11.9], "RPBE": [-0.39, 0.07, 13.0, 13.1, 13.1], "bonds_at_the_saddle": "C–H 1.54 Å", "log10_prefactor": 13.9}, {"step": "cyclo[CCCHCHCH]* → CCHCHCHC*", "rev-vdW-DF2": [0.38, 1.5, -1.7, 1.1, 3.0], "r²SCAN+rVV10": [1.6, -2.7, 0.2, 2.3], "optB88-vdW": [0.31, 1.4, -0.6, 2.0, 3.8], "RPBE": [0.23, 1.25, 1.0, 3.3, 4.9], "bonds_at_the_saddle": "C–C 1.97 Å", "log10_prefactor": 14.3}, {"step": "CCHCHCHC* → CHCHCHC* + C*", "rev-vdW-DF2": [-0.29, 1.02, 2.1, 4.0, 5.4], "r²SCAN+rVV10": [-0.24, 1.11, 1.2, 3.2, 4.7], "optB88-vdW": [-0.28, 0.94, 3.0, 4.7, 6.0], "RPBE": [0.06, 1.01, 2.2, 4.1, 5.4], "bonds_at_the_saddle": "C–C 2.16 Å", "log10_prefactor": 13.0}, {"step": "CHCHCHC* → CCHCHC* + H*", "rev-vdW-DF2": [0.05, 0.71, 7.0, 8.0, 8.8], "r²SCAN+rVV10": [-0.16, 0.75, 6.5, 7.7, 8.5], "optB88-vdW": [0.01, 0.76, 6.4, 7.5, 8.4], "RPBE": [-0.06, 0.76, 6.4, 7.6, 8.4], "bonds_at_the_saddle": "C–H 1.63 Å", "log10_prefactor": 14.3}, {"step": "CCHCHC* → CHCHC* + C*", "rev-vdW-DF2": [-0.46, 1.37, -1.1, 1.4, 3.2], "r²SCAN+rVV10": [-0.46, 1.48, -2.2, 0.5, 2.4], "optB88-vdW": [-0.51, 1.33, -0.6, 1.8, 3.5], "RPBE": [-0.29, 1.39, -1.3, 1.2, 3.0], "bonds_at_the_saddle": "C–C 2.14 Å", "log10_prefactor": 13.5}, {"step": "CHCHC* → CHCC* + H*", "rev-vdW-DF2": [0.44, 1.53, -1.4, 1.2, 3.0], "r²SCAN+rVV10": [0.39, 1.6, -2.2, 0.5, 2.4], "optB88-vdW": [0.44, 1.59, -2.0, 0.7, 2.6], "RPBE": [0.52, 1.63, -2.5, 0.3, 2.2], "bonds_at_the_saddle": "C–H 1.34 Å", "log10_prefactor": 14.6}, {"step": "TiCl* → Ti* + Cl*", "rev-vdW-DF2": [0.67, 1.21, -0.9, 1.4, 2.9], "r²SCAN+rVV10": [0.66, 1.35, -2.4, 0.1, 1.9], "optB88-vdW": [0.74, 1.2, -0.8, 1.4, 3.0], "RPBE": [0.89, 1.53, -4.3, -1.5, 0.5], "bonds_at_the_saddle": "Ti–Cl 2.95 Å", "log10_prefactor": 12.0}, {"step": "2 H* → H2*", "times": "2", "note": "Its top is the highest of several saddles.", "rev-vdW-DF2": [0.77, 0.95, 3.6, 5.5, 6.8], "r²SCAN+rVV10": [0.99, 1.16, 1.5, 3.7, 5.3], "optB88-vdW": [0.72, 0.92, 4.0, 5.9, 7.1], "RPBE": [0.57, 0.84, 4.9, 6.5, 7.7], "bonds_at_the_saddle": "H–H 0.77 Å", "log10_prefactor": 13.9}, {"step": "H2* → H2(g)", "times": "2", "rev-vdW-DF2": [0.05, 0.05, 11.1, 11.0, 11.0], "r²SCAN+rVV10": [0.04, 0.04, 11.2, 11.1, 11.0], "optB88-vdW": [0.06, 0.06, 11.0, 10.9, 10.9], "RPBE": [-0.01, 0.0, 11.7, 11.5, 11.4], "log10_prefactor": 11.5}, {"step": "Ti* → Ti(s)", "reaction_energy_eV": {"rev-vdW-DF2": 0.47, "r²SCAN+rVV10": 0.6, "optB88-vdW": 0.43, "RPBE": 0.49}}, {"step": "TiSi2(s) → TiSi(s) + Si*", "reaction_energy_eV": {"rev-vdW-DF2": 0.1, "r²SCAN+rVV10": 0.0, "optB88-vdW": -0.03, "RPBE": 0.07}}, {"step": "Ti(s) + Si* → TiSi(s)", "reaction_energy_eV": {"rev-vdW-DF2": -1.53, "r²SCAN+rVV10": -1.63, "optB88-vdW": -1.45, "RPBE": -1.49}}]}, {"dose": "SiCl4", "sum": "2 TiSi(s) + 2 SiCl4(g) → 2 TiSi2(s) + 8 Cl*", "steps": [{"step": "SiCl4(g) → SiCl4*", "times": "2", "rev-vdW-DF2": [-0.35, 0.0, 4.8, 4.8, 4.6], "r²SCAN+rVV10": [-0.36, 0.0, 4.8, 4.8, 4.6], "optB88-vdW": [-0.46, 0.0, 4.8, 4.8, 4.7], "RPBE": [0.19, 0.19, -0.5, 0.0, 0.5]}, {"step": "SiCl4* → SiCl3* + Cl*", "times": "2", "note": "Its top is the highest of several saddles.", "rev-vdW-DF2": [-1.21, 0.52, 6.8, 7.8, 8.4], "r²SCAN+rVV10": [-1.3, 0.63, 5.7, 6.8, 7.6], "optB88-vdW": [-1.15, 0.56, 6.4, 7.5, 8.2], "RPBE": [-0.62, 0.99, 1.8, 3.6, 4.9], "bonds_at_the_saddle": "Cl–Si 2.14 Å", "log10_prefactor": 12.4}, {"step": "SiCl3* → SiCl2* + Cl*", "times": "2", "rev-vdW-DF2": [-0.6, 0.35, 8.8, 9.5, 9.9], "r²SCAN+rVV10": [-0.65, 0.55, 6.8, 7.8, 8.5], "optB88-vdW": [-0.5, 0.42, 8.1, 8.8, 9.4], "RPBE": [-0.47, 0.42, 8.1, 8.9, 9.4], "bonds_at_the_saddle": "Cl–Si 2.39 Å", "log10_prefactor": 12.6}, {"step": "SiCl2* → SiCl* + Cl*", "times": "2", "rev-vdW-DF2": [-0.72, 0.4, 8.2, 9.0, 9.5], "r²SCAN+rVV10": [-0.73, 0.6, 6.2, 7.3, 8.0], "optB88-vdW": [-0.6, 0.45, 7.7, 8.5, 9.1], "RPBE": [-0.56, 0.66, 5.4, 6.7, 7.5], "bonds_at_the_saddle": "Si–Cl 2.38 Å", "log10_prefactor": 12.5}, {"step": "SiCl* → Cl* + Si*", "times": "2", "rev-vdW-DF2": [-0.18, 0.71, 5.0, 6.3, 7.2], "r²SCAN+rVV10": [-0.22, 0.82, 3.9, 5.4, 6.4], "optB88-vdW": [-0.23, 0.74, 4.7, 6.0, 7.0], "RPBE": [0.05, 0.78, 4.3, 5.7, 6.7], "bonds_at_the_saddle": "Si–Cl 2.57 Å", "log10_prefactor": 12.6}, {"step": "TiSi(s) + Si* → TiSi2(s)", "times": "2", "reaction_energy_eV": {"rev-vdW-DF2": -0.1, "r²SCAN+rVV10": 0.0, "optB88-vdW": 0.03, "RPBE": -0.07}}]}, {"dose": "H2", "sum": "CHCC* + 10 H2(g) + 11 Cl* + 2 C* → 5/2 C2H4(g) + 11 HCl(g)", "steps": [{"step": "CHCC* → C2* + CH*", "rev-vdW-DF2": [0.15, 1.49, -2.3, 0.4, 2.2], "r²SCAN+rVV10": [0.05, 1.68, -4.3, -1.3, 0.8], "optB88-vdW": [0.21, 1.51, -2.5, 0.2, 2.1], "RPBE": [0.09, 1.6, -3.4, -0.6, 1.4], "bonds_at_the_saddle": "C–C 2.12 Å", "log10_prefactor": 13.5}, {"step": "H2(g) → H2*", "times": "10", "rev-vdW-DF2": [-0.05, 0.0, 5.8, 5.7, 5.7], "r²SCAN+rVV10": [-0.04, 0.0, 5.8, 5.7, 5.7], "optB88-vdW": [-0.06, 0.0, 5.8, 5.7, 5.7], "RPBE": [0.01, 0.01, 5.8, 5.7, 5.7]}, {"step": "H2* → 2 H*", "times": "10", "note": "Its top is the highest of several saddles.", "rev-vdW-DF2": [-0.77, 0.18, 8.2, 8.5, 8.7], "r²SCAN+rVV10": [-0.99, 0.16, 8.4, 8.7, 8.9], "optB88-vdW": [-0.72, 0.2, 8.0, 8.4, 8.6], "RPBE": [-0.57, 0.27, 7.2, 7.7, 8.1], "bonds_at_the_saddle": "H–H 0.77 Å", "log10_prefactor": 10.1}, {"step": "CH* + C* → CHC*", "rev-vdW-DF2": [0.67, 1.46, -2.6, 0.1, 2.0], "r²SCAN+rVV10": [0.9, 1.62, -4.4, -1.4, 0.7], "optB88-vdW": [0.71, 1.52, -3.3, -0.5, 1.5], "RPBE": [0.62, 1.4, -2.0, 0.6, 2.4], "bonds_at_the_saddle": "C–C 1.98 Å", "log10_prefactor": 12.9}, {"step": "Cl* + H* → HCl*", "times": "11", "rev-vdW-DF2": [1.66, 1.71, -4.5, -1.3, 0.9], "r²SCAN+rVV10": [1.87, 1.92, -6.7, -3.1, -0.7], "optB88-vdW": [1.63, 1.7, -4.3, -1.2, 1.0], "RPBE": [1.31, 1.49, -2.0, 0.7, 2.6], "bonds_at_the_saddle": "Cl–H 1.43 Å", "log10_prefactor": 13.7}, {"step": "HCl* → HCl(g)", "times": "11", "rev-vdW-DF2": [0.25, 0.25, 11.9, 12.2, 12.4], "r²SCAN+rVV10": [0.24, 0.24, 11.9, 12.2, 12.4], "optB88-vdW": [0.28, 0.28, 11.5, 11.9, 12.2], "RPBE": [0.01, 0.01, 13.0, 13.1, 13.1], "log10_prefactor": 14.4}, {"step": "2 C* → C2*", "times": "1/2", "rev-vdW-DF2": [0.84, 1.72, -5.1, -1.9, 0.3], "r²SCAN+rVV10": [0.97, 1.95, -7.5, -3.9, -1.4], "optB88-vdW": [0.97, 1.79, -5.8, -2.5, -0.2], "RPBE": [0.67, 1.69, -4.8, -1.6, 0.5], "bonds_at_the_saddle": "C–C 1.94 Å", "log10_prefactor": 13.2}, {"step": "C2* + H* → CHC*", "times": "3/2", "rev-vdW-DF2": [-0.37, 0.89, 4.1, 5.8, 6.9], "r²SCAN+rVV10": [-0.26, 1.03, 2.7, 4.5, 5.9], "optB88-vdW": [-0.4, 0.88, 4.2, 5.8, 6.9], "RPBE": [-0.35, 0.99, 3.0, 4.9, 6.1], "bonds_at_the_saddle": "C–H 1.50 Å", "log10_prefactor": 13.6}, {"step": "CHC* + H* → C2H2*", "times": "5/2", "rev-vdW-DF2": [-0.1, 0.41, 8.8, 9.5, 10.0], "r²SCAN+rVV10": [-0.15, 0.45, 8.3, 9.1, 9.7], "optB88-vdW": [-0.12, 0.44, 8.4, 9.2, 9.7], "RPBE": [-0.25, 0.41, 8.7, 9.5, 10.0], "bonds_at_the_saddle": "C–H 1.56 Å", "log10_prefactor": 13.1}, {"step": "C2H2* + H* → CH2CH*", "times": "5/2", "rev-vdW-DF2": [-0.15, 0.59, 7.4, 8.4, 9.1], "r²SCAN+rVV10": [-0.08, 0.7, 6.2, 7.4, 8.3], "optB88-vdW": [-0.19, 0.65, 6.8, 7.9, 8.7], "RPBE": [-0.23, 0.67, 6.5, 7.7, 8.5], "bonds_at_the_saddle": "C–H 1.62 Å", "log10_prefactor": 13.6}, {"step": "CH2CH* + H* → C2H4*", "times": "5/2", "rev-vdW-DF2": [0.06, 0.88, 4.0, 5.6, 6.6], "r²SCAN+rVV10": [0.03, 0.93, 3.5, 5.1, 6.2], "optB88-vdW": [0.07, 0.98, 3.0, 4.7, 5.9], "RPBE": [-0.07, 0.98, 3.0, 4.7, 5.9], "bonds_at_the_saddle": "C–H 1.60 Å", "log10_prefactor": 13.3}, {"step": "C2H4* → C2H4(g)", "times": "5/2", "rev-vdW-DF2": [1.18, 1.18, 4.8, 6.9, 8.3], "r²SCAN+rVV10": [1.41, 1.41, 2.4, 4.9, 6.6], "optB88-vdW": [1.13, 1.13, 5.4, 7.4, 8.7], "RPBE": [0.52, 0.52, 11.9, 12.7, 13.1], "log10_prefactor": 17.3}]}]}, "competing_reactions": {"fastest_steps_of_each_reactant_and_ligand": {"TiCpCl3*": [{"step": "TiCpCl3* → TiCpCl3(g)", "rev-vdW-DF2": [0.49, 0.49, 12.5, 13.1, 13.1], "r²SCAN+rVV10": [0.74, 0.74, 9.9, 11.1, 11.9], "optB88-vdW": [0.54, 0.54, 12.1, 12.9, 13.1], "RPBE": [-0.87, 0.0, 13.0, 13.1, 13.1], "log10_prefactor": 17.4}, {"step": "TiCpCl3* → TiCpCl2* + Cl*", "values": "as above"}, {"step": "TiCpCl3* + Si* → TiCpCl2* + SiCl*", "rev-vdW-DF2": [-1.77, 7.9, 8.6, 9.0], "r²SCAN+rVV10": [-1.63, 0.56, 5.4, 6.4, 7.2], "optB88-vdW": [-1.66, 0.33, 7.8, 8.5, 8.9], "RPBE": [-1.39, 0.46, 6.5, 7.3, 7.9], "bonds_at_the_saddle": "Ti–Cl 2.45 Å, Cl–Si 2.32 Å", "log10_prefactor": 11.4}], "SiCl4*": [{"step": "SiCl4* → SiCl4(g)", "rev-vdW-DF2": [0.35, 0.35, 12.5, 13.0, 13.1], "r²SCAN+rVV10": [0.36, 0.36, 12.5, 12.9, 13.1], "optB88-vdW": [0.46, 0.46, 11.4, 12.1, 12.5], "RPBE": [-0.19, 0.0, 13.0, 13.1, 13.1], "log10_prefactor": 16.1}, {"step": "SiCl4* → SiCl3* + Cl*", "values": "as above"}], "H2*": [{"step": "H2* → H2(g)", "values": "as above"}, {"step": "H2* → 2 H*", "values": "as above"}, {"step": "H2* + Cl* → HCl* + H*", "rev-vdW-DF2": [0.89, 1.4, -4.9, -2.3, -0.6], "r²SCAN+rVV10": [0.87, 1.47, -5.5, -2.9, -1.0], "optB88-vdW": [0.91, 1.44, -5.2, -2.6, -0.8], "RPBE": [0.74, 1.49, -5.7, -3.0, -1.2], "bonds_at_the_saddle": "H–H 0.86 Å, H–Cl 1.77 Å", "log10_prefactor": 10.0}], "(Cp)*": [{"step": "(Cp)* → cyclo[CCHCHCHCH]* + H*", "values": "as above"}, {"step": "(Cp)* → CHCHCHCHCH*", "rev-vdW-DF2": [-0.21, 0.87, 4.2, 5.6, 6.6], "r²SCAN+rVV10": [-0.2, 0.88, 4.1, 5.5, 6.5], "optB88-vdW": [-0.12, 0.97, 3.1, 4.7, 5.9], "RPBE": [0.16, 1.16, 1.1, 3.1, 4.4], "bonds_at_the_saddle": "C–C 2.21 Å", "log10_prefactor": 13.3}]}, "the_precursor_alone": {"about": "One dose and purge of the precursor on the clean face at 400 °C, in rev-vdW-DF2's simulation.", "gases_given_off_less_taken_up_per_nm2": {"H2(g)": 2.0, "TiCpCl3(g)": -0.86, "TiCl4(g)": 0.62, "TiCl3(g)": 0.034}, "left_on_each_nm2": {"Si*": 3.8, "C*": 3.5, "CHCC*": 0.19, "C2*": 0.088}, "one_of_its_routes": "1/4 TiSi2(s) + TiCpCl3(g) → 1/2 TiSi(s) + 3/4 TiCl4(g) + CHCC* + 2 H2(g) + 2 C*", "steps": [{"step": "TiCpCl3(g) → TiCpCl3*", "values": "as above"}, {"step": "TiCpCl3* → TiCpCl2* + Cl*", "values": "as above"}, {"step": "TiCpCl2* → TiCpCl* + Cl*", "values": "as above"}, {"step": "TiCpCl* → TiCl* + (Cp)*", "values": "as above"}, {"step": "(Cp)* → cyclo[CCHCHCHCH]* + H*", "values": "as above"}, {"step": "cyclo[CCHCHCHCH]* → cyclo[CCCHCHCH]* + H*", "values": "as above"}, {"step": "cyclo[CCCHCHCH]* → CCHCHCHC*", "values": "as above"}, {"step": "CCHCHCHC* → CHCHCHC* + C*", "values": "as above"}, {"step": "CHCHCHC* → CCHCHC* + H*", "values": "as above"}, {"step": "CCHCHC* → CHCHC* + C*", "values": "as above"}, {"step": "CHCHC* → CHCC* + H*", "values": "as above"}, {"step": "TiCl* → Ti* + Cl*", "times": "1/4", "values": "as above"}, {"step": "TiCl* + Cl* → TiCl2*", "times": "3/4", "rev-vdW-DF2": [0.61, 6.3, 7.5, 8.2], "r²SCAN+rVV10": [0.4, 0.54, 7.1, 8.1, 8.8], "optB88-vdW": [0.3, 0.57, 6.8, 7.8, 8.6], "RPBE": [0.35, 0.37, 8.9, 9.6, 10.1], "bonds_at_the_saddle": "Ti–Cl 3.16 Å", "log10_prefactor": 12.8}, {"step": "TiCl2* + Cl* → TiCl3*", "times": "3/4", "rev-vdW-DF2": [0.18, 0.63, 5.9, 7.1, 7.9], "r²SCAN+rVV10": [0.18, 0.71, 5.0, 6.3, 7.3], "optB88-vdW": [0.02, 0.45, 7.8, 8.6, 9.2], "RPBE": [0.4, 0.49, 7.4, 8.3, 9.0], "bonds_at_the_saddle": "Ti–Cl 3.35 Å", "log10_prefactor": 12.6}, {"step": "TiCl3* + Cl* → TiCl4*", "times": "3/4", "rev-vdW-DF2": [1.39, 1.39, -0.5, 2.0, 3.7], "r²SCAN+rVV10": [1.55, 1.55, -1.8, 0.9, 2.8], "optB88-vdW": [1.29, 1.31, -0.1, 2.3, 4.0], "RPBE": [0.34, 0.88, 4.5, 6.1, 7.2], "bonds_at_the_saddle": "Ti–Cl 2.37 Å", "log10_prefactor": 14.3}, {"step": "TiCl4* → TiCl4(g)", "times": "3/4", "rev-vdW-DF2": [0.44, 0.44, 11.6, 12.2, 12.6], "r²SCAN+rVV10": [0.45, 0.45, 11.5, 12.1, 12.5], "optB88-vdW": [0.56, 0.56, 10.3, 11.2, 11.7], "RPBE": [-0.24, 0.0, 13.0, 13.1, 13.1], "log10_prefactor": 16.1}, {"step": "2 H* → H2*", "times": "2", "values": "as above"}, {"step": "H2* → H2(g)", "times": "2", "values": "as above"}, {"step": "Ti* → Ti(s)", "times": "1/4", "values": "as above"}, {"step": "TiSi2(s) → TiSi(s) + Si*", "times": "1/2", "values": "as above"}, {"step": "1/2 Ti(s) + Si* → 1/2 TiSi2(s)", "times": "1/2", "reaction_energy_eV": {"rev-vdW-DF2": -0.81, "r²SCAN+rVV10": -0.82, "optB88-vdW": -0.71, "RPBE": -0.78}}]}, "by_thermodynamics": {"about": "Each reactant's most favourable overall reaction by itself or with the film, whatever its rate, among the calculated solids and this network's gases, by rev-vdW-DF2's free energy at 300 °C.", "TiCpCl3": {"reaction": "19/12 TiSi2(s) + TiCpCl3(g) → 19/6 SiC(s) + 11/6 TiC(s) + 3/4 TiCl4(g) + 5/2 H2(g)", "electronic energy, and free energy at 200, 300 and 400 °C with each gas at 1 bar, in eV": {"rev-vdW-DF2": [-2.31, -3.86, -4.05, -4.25], "r²SCAN+rVV10": [-2.66, -4.21, -4.41, -4.6], "optB88-vdW": [-2.83, -4.38, -4.57, -4.77], "RPBE": [-0.76, -2.31, -2.51, -2.7]}, "agreement": "The functionals agree on the sign at 300 °C, where they differ by up to 2.06 eV, or 53% of its mean size."}, "SiCl4": {"reaction": "TiSi2(s) + SiCl4(g) → 3 Si(s) + TiCl4(g)", "electronic energy, and free energy at 200, 300 and 400 °C with each gas at 1 bar, in eV": {"rev-vdW-DF2": [-0.27, -0.35, -0.36, -0.38], "r²SCAN+rVV10": [-0.23, -0.3, -0.34], "optB88-vdW": [-0.7, -0.78, -0.79, -0.81], "RPBE": [-0.36, -0.43, -0.45, -0.47]}}, "H2": "none"}, "decomposition_in_the_gas": {"method": "Single points in Gaussian bases in our DFT code, on PBE0-D3(BJ) structures, for the single steps that a search with the learned potential OrbMol-v2 found likeliest. Saddles have transition-state theory's rates, and bonds that break without one a ceiling, from rejoining at every collision. The rates are for 10 Pa of the vapour in 100 Pa of N2, and are forward ones alone, so less is lost where the products rejoin. Surfaces, chains and routes of several steps aren't counted, and can be far faster. Against 5 measured rates of silanes' and aluminium alkyls' eliminations at high pressure, the rates were off by a mean factor of 18.1 in ωB97M-V, 19.8 in PBE0-D3(BJ) and 86.0 in r²SCAN-D4. As free-energy barriers, in ωB97M-V, 8 differences between them of over 0.2 eV (0.68 on average) were 29% off, and 100% had the right sign. So ωB97M-V missed our pass mark (tenfold, with differences under 50% off and 85% right in sign). No transition metal's rate was checked, nor the slowing at low pressure. These rates aren't in the simulation.", "TiCpCl3": {"fastest_at_400_°C": "TiCpCl3 → TiCl3 + Cp", "doubts": ["Some of these results are doubtful; see the notes after them."], "log10 of a ceiling on the calculated channels' forward rate per second at 200, 300 and 400 °C": {"ωB97M-V": [-12.3, -6.8, -3.0], "PBE0-D3(BJ)": [-13.6, -7.9, -3.9], "r²SCAN-D4": [-15.0, -9.1, -4.9], "ωB97M(2)": [-17.0, -10.7, -6.3], "CCSD(T)": [-16.8, -10.5, -6.1]}, "notes_on_the_results": {"doubts": ["ωB97M-V's energy of TiCpCl3 → TiCl3 + Cp is 40 kJ/mol below CCSD(T)'s 346 (both electronic), so the main value is unsure."]}}, "SiCl4": {"fastest_at_400_°C": "SiCl4 → SiCl3 + Cl", "log10 of a ceiling on the calculated channels' forward rate per second at 200, 300 and 400 °C": {"ωB97M-V": [-33.7, -25.2, -19.3], "PBE0-D3(BJ)": [-31.8, -23.6, -18.0], "r²SCAN-D4": [-31.6, -23.5, -17.9], "ωB97M(2)": [-33.3, -24.9, -19.1], "CCSD(T)": [-32.7, -24.4, -18.6]}}, "H2": {"fastest_at_400_°C": "H2 → 2 H", "log10 of a ceiling on the calculated channels' forward rate per second at 200, 300 and 400 °C": {"ωB97M-V": [-39.8, -31.6, -25.8], "PBE0-D3(BJ)": [-38.0, -30.1, -24.5], "r²SCAN-D4": [-39.4, -31.3, -25.6], "ωB97M(2)": [-39.8, -31.6, -25.8], "CCSD(T)": [-40.2, -31.9, -26.1]}}}}, "simulated_growth": {"about": "Simulated every 25 °C. Growth is the metal's atoms a nm² in the last cycle, and counts from 0.15. It's unlimited, as in chemical vapour deposition, if it's over 30 or if a dose of the precursor by itself still deposits over a quarter as much after 200 to 1,900 s of it, on the shared steps, which lack any traps or routes that this cycle's add. That deposit may then still be changing, by tenfold or more. What one reactant deposits otherwise is named at about that share, and etching is a net loss of the metal. Such rates assume an endless supply of gas. Self-limited growth needn't be saturated, since the cycle may clear the residues that stop a reactant by itself. A window is where growth is self-limited, the metal's share of the deposit is within 9 at.% of the film's, the precursor doesn't go on depositing with its residues, and no foreign solid is named. One is named only if it's favoured at the end of every dose (in unlimited growth, of the precursor's), among the elements and the incomplete set of compounds, nearly all binary, that were calculated. The face also has to hold over one atom a nm² of each of its foreign elements, even if only in whole ligands, so a solid may be favoured within a window too. Of several, the one that gains most for each of its atoms is named, though another may be more stable. All four functionals put every checked deposition from a halide, a carbonyl or RuO4 too far uphill, by about half of its enthalpy's mean size, so a lack of growth, or etching, may be false even where they agree.", "doubt": "The precursor's carbon has no sink in the model's main runs, so any that stays shuts the face, and limits the growth by assumption. A lack of deposition by the precursor alone, or a window's upper end, is therefore no sign that it's stable. In the other limit, if its carbon can also become graphite with no barrier, which may be too easy, the precursor alone first goes on depositing at 475 °C in rev-vdW-DF2. Only bare C atoms and chains become graphite, so any other fragments can jam the face, and delay that by over 100 K.", "rev-vdW-DF2": {"outcomes": {"50 to 650 °C": "no growth of TiSi2, with solid TiC favoured"}, "°C": [100, 150, 200, 250, 300, 350, 400], "Ti in a cycle": [0, 0, 0, 0.012, 0, 0.009, 0.014], "Si in a cycle": [0, 0, 0, 0, 0, 0, 0], "Ti from the precursor alone, with no sink for its carbon": [0, 0, -0.0054, 0.022, 0, 0, 0], "Ti from the precursor alone, if its residues can form solids, and its carbon graphite, with no barrier": [0, 0, -0.0058, 0.018, 0.06, 0.091, 0.098], "C left in broken ligands by its first dose": [0, 0, 0, 0.028, 0.6, 4.9, 4.3], "at_400_°C_where_the_cycles_give_no_growth": {"left_on_each_nm2": {"Si*": 3.8, "C*": 3.7}, "most_limiting_step": "TiCpCl3* → TiCpCl2* + Cl*, in the dose and purge of TiCpCl3. Its barrier on the bare face is 0.15 eV. Made ten times faster both ways, it raises the growth a few cycles later from 0.014 to 0.032, the most of 23 tried that pile up no residue. Over the last 20 of 200 more cycles the mean growth is 0.011 with that haste, and 0.0057 without."}}, "r²SCAN+rVV10": {"outcomes": {"50 °C": "no growth of TiSi2, with solid TiCl3 favoured", "75 to 575 °C": "no growth of TiSi2, with solid SiC favoured", "600 to 650 °C": "no growth of TiSi2, with solid TiC favoured"}, "°C": [100, 150, 200, 250, 300, 350, 400], "Ti in a cycle": [0, 0, 0, 0, 0, 0, 0], "Si in a cycle": [0, 0, 0, 0, 0, 0, 0], "Ti from the precursor alone, with no sink for its carbon": [0, 0, 0, 0, 0.0087, 0, 0], "Ti from the precursor alone, if its residues can form solids, and its carbon graphite, with no barrier": [0, 0, 0, -0.0056, 0.013, 0.18, 0.3], "C left in broken ligands by its first dose": [0, 0, 0, 0.049, 0.43, 5.3, 6.0], "at_400_°C_where_the_cycles_give_no_growth": {"left_on_each_nm2": {"Si*": 3.8, "C*": 3.7}, "most_limiting_step": "TiCl3* + Cl* → TiCl4*, in the dose and purge of TiCpCl3. Its barrier on the bare face is 1.55 eV. Made ten times faster both ways, it raises the growth a few cycles later from 0.003 to 0.0058, the most of 20 tried that pile up no residue. Over the last 20 of 200 more cycles the mean growth is 0.0056 with that haste, and 0.0029 without."}}, "optB88-vdW": {"outcomes": {"50 to 375 °C": "no growth of TiSi2, with solid SiC favoured", "400 to 650 °C": "no growth of TiSi2, with solid TiC favoured"}, "°C": [100, 150, 200, 250, 300, 350, 400], "Ti in a cycle": [0, 0, 0, 0, 0, 0.0055, 0], "Si in a cycle": [0, 0, 0, 0, 0, 0, 0], "Ti from the precursor alone, with no sink for its carbon": [0, 0, 0, 0.022, 0, 0, 0], "Ti from the precursor alone, if its residues can form solids, and its carbon graphite, with no barrier": [0, 0, 0, 0.015, 0.18, 0.31, 0.3], "still_changing_in_the_last_cycle": "400 °C", "C left in broken ligands by its first dose": [0, 0, 0, 0.067, 2.2, 5.4, 4.5], "at_400_°C_where_the_cycles_give_no_growth": {"left_on_each_nm2": {"Si*": 3.8, "C*": 3.7}, "most_limiting_step": "TiCl3* + Cl* → TiCl4*, in the dose and purge of TiCpCl3. Its barrier on the bare face is 1.31 eV. Made ten times faster both ways, it raises the growth a few cycles later from 0.0027 to 0.0076, the most of 27 tried that pile up no residue. Over the last 20 of 200 more cycles the mean growth is 0.0044 with that haste, and 0.0016 without."}}, "RPBE": {"outcomes": {"50 to 650 °C": "no growth of TiSi2"}, "°C": [100, 150, 200, 250, 300, 350, 400], "Ti in a cycle": [0, 0, 0, 0, 0, 0, 0], "Si in a cycle": [0, 0, 0, 0, 0, 0, 0], "Ti from the precursor alone, with no sink for its carbon": [0, 0, 0, 0, 0, 0, 0], "Ti from the precursor alone, if its residues can form solids, and its carbon graphite, with no barrier": [0, 0, 0, 0, 0, 0, 0], "C left in broken ligands by its first dose": [0, 0, 0, 0, 0, 0, 0], "at_400_°C_where_the_cycles_give_no_growth": {"left_on_each_nm2": {"Si*": 3.8}}}, "rev-vdW-DF2, if every adsorbate crowds every other": {"50 to 200 °C": "no growth of TiSi2, with solid SiC favoured", "225 °C": "no growth of TiSi2, with solid C favoured", "250 to 650 °C": "no growth of TiSi2, with solid TiC favoured"}, "rev-vdW-DF2, if a metal atom can join or leave the film with one halogen, as at a kink": {"50 to 650 °C": "no growth of TiSi2, with solid TiC favoured"}}, "one_simulated_cycle": {"about": "Cycle 100 of rev-vdW-DF2's simulation at 400 °C, on each nm². Only the largest amounts are given.", "doses": [{"dose": "TiCpCl3", "gases_given_off_less_taken_up": {"H2(g)": 0.13, "TiCpCl3(g)": -0.074, "TiCl4(g)": 0.045, "TiCl3(g)": 0.014}, "left_after_its_purge": {"Si*": 3.8, "C*": 3.6, "CHCC*": 0.11, "C2*": 0.071}, "change_in_solids": {"TiSi(s)": 0.03}}, {"dose": "SiCl4", "gases_given_off_less_taken_up": {"H2(g)": 0.0067}, "left_after_its_purge": {"Si*": 3.8, "C*": 3.6, "CHCC*": 0.1, "C2*": 0.094}, "change_in_solids": {}}, {"dose": "H2", "gases_given_off_less_taken_up": {"C2H4(g)": 0.18}, "left_after_its_purge": {"Si*": 3.8, "C*": 3.7}, "change_in_solids": {}}]}, "simulated_window_up_to_400_°C": {"rev-vdW-DF2": "none", "r²SCAN+rVV10": "none", "optB88-vdW": "none", "RPBE": "none", "agreement": "No functional has one.", "rev-vdW-DF2, if every adsorbate crowds every other": "none", "rev-vdW-DF2, if a metal atom can join or leave the film with one halogen, as at a kink": "none"}}